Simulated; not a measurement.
{"material": "amorphous SiO₂/largely crystalline HfO₂ with an oxide layer of 50% C and 50% Gd", "family": "dipole layers between amorphous silica and largely crystalline hafnia", "design": {"dopant": "Gd", "codopant": "C", "share": 50}, "added_cations_1e14_per_cm2": {"C": 3.63, "Gd": 3.63}, "method": "Learned potentials made this structure. NEP89 quenched the two films, and PET-MAD relaxed them, and then, with every mass set to 25 u, melted the middle of the stack at 5000 K, held it at 3200 K for 4.5 ps, cooled it to 1400 K in 9 ps and then to 100 K, and relaxed it. r²SCAN in VASP at 420 eV (PAW, Γ point, dipole correction) then relaxed it for up to 12 steps, towards 0.12 eV/Å. Atoms tagged 0 stayed where the potentials put them, and those tagged 2 moved as one body. A threshold shift is the vacuum step of a blank, which is the same stack with a layer of HfO₂, less this stack's. The learned potential is poor for open 4f shells, so it melted Y in place of Gd, and only the DFT relaxation tells the two apart. There Gd is trivalent, with its 4f electrons held in the core, so their levels are left out of the gap. In trials with C alone, no chain of bonds joined the silica to the hafnia in 12 of 16 cells. The shift of such a cell is that of two separate faces with the oxide between them, and not of a bonded gate stack. About half of the carbon was free CO₂. Our DFT code has no PAW file of Eu, Gd or Yb with 4f in the core, so VASP calculated these cells. The undoped ones are our DFT code's.", "check_against_measurements": "This method missed its check: for six elements, differences between mean shifts were 0.32 V off, where 0.25 was allowed and predicting no change gives 0.44. That supports a large change's direction, and not its size. The other quantities are unchecked. No measured shift was compared for C. Measured with Gd alone, in other stacks: about −0.35 V from a cap of unknown dose, though +0.11 V without the gate's silicon overlayer (Caraveo-Frescas et al., Applied Physics Letters, 2012).", "limits": "There is no silicon channel, gate metal or fixed charge, and the layer was put at the interface by hand. The potentials have no explicit long-range electrostatics. PET-MAD's energies favour large dipoles more than r²SCAN's do, so it probably exaggerates differences between layers. The slab's free faces can set its gap. The melt's height is fixed by an assumed volume for each oxide, which the added thickness mostly repeats.", "note": "This is one small glass. Its step scatters from glass to glass by 0.6 to 1.2 V, depending on the layer, so only the mean of many is a prediction. A state's shares are of its weight inside VASP's PAW spheres, and another division would give other shares.", "zero_of_the_shifts": "The blank only adds HfO₂ to HfO₂, which should shift nothing, yet its vacuum step lies 0.26 ± 0.05 V from that of the stack with no layer, for an unknown cause. So the zero of these shifts is unsure by about that much, and those from the blank were mostly more negative than the measured ones.", "threshold_shift_of_all_cells_V": {"mean": -0.53, "standard_error": 0.09, "cells": 125, "mean_from_the_stack_with_no_layer": -0.276}, "r2SCAN": {"vacuum_step_hafnia_less_silica_eV": -1.13, "slab_gap_eV": 4.345, "highest_filled_state_shares": {"O": 0.92, "Si": 0.0, "Hf": 0.08, "C": 0.0, "Gd": 0.0}, "lowest_empty_state_shares": {"O": 0.17, "Si": 0.0, "Hf": 0.74, "C": 0.04, "Gd": 0.04}, "threshold_shift_V": 0.161, "largest_force_left_eV_per_angstrom": 0.436, "dopants": {"C": {"effective_coordination_number": 2.73, "oxygen_bond_angstrom": 1.259, "share_of_its_oxygens_on_Si": 0.0, "share_of_its_oxygens_on_Hf": 0.45}, "Gd": {"effective_coordination_number": 4.93, "oxygen_bond_angstrom": 2.279, "share_of_its_oxygens_on_Si": 0.24, "share_of_its_oxygens_on_Hf": 0.52}}, "Si_O_Si_bridges": 45, "oxygens_on_one_Si": 6, "O_O_bonds": 0}, "structure_from_the_learned_potentials": {"cell_angstrom": [10.5, 10.5, 30.0], "elements": "O O O Si O O Si O O Si Si Si O O Si Si O Si O Si O Si Si Si O O Si O Si O O O Si Si O O Si O O Si O O Si O O O O O O O O O O Si O Si Si O O Si O O O O O O O O Si O O O O Hf Hf O O O O O O O O Hf Hf O O Hf O O O Hf O O O O Hf Hf O O O O Hf O Hf O O O Hf O Hf Hf O O O O O Hf Hf Hf O O O Hf Hf O O Hf O Hf O O O Hf O Hf O O O O Hf O Hf O O C O C Gd Gd Gd O O O C O O O C O Gd O O O O O", "tags": "0110111100111100010000100000110111010111101111010000110011100111100010102121122122212112121111111122221112222122121112211221221112222211211222111111111111111111111111", "positions_angstrom": [[9.99, 1.163, 5.472], [7.987, 3.79, 10.194], [0.731, 10.472, 13.951], [6.334, 0.602, 7.261], [10.003, 8.254, 9.464], [1.271, 7.29, 12.514], [5.724, 5.836, 11.176], [0.361, 9.636, 11.336], [8.33, 4.993, 7.964], [7.31, 4.896, 9.228], [0.187, 1.623, 9.315], [3.717, 7.549, 9.451], [8.09, 9.688, 10.79], [0.614, 2.919, 10.157], [10.016, 8.405, 7.852], [2.273, 7.023, 7.082], [2.165, 5.665, 6.183], [10.297, 7.487, 13.212], [5.89, 4.426, 8.548], [10.462, 2.546, 6.261], [2.137, 4.033, 8.253], [7.879, 7.685, 6.038], [2.811, 3.415, 12.581], [8.198, 4.75, 6.347], [9.816, 9.944, 7.351], [5.176, 10.099, 6.709], [4.969, 8.501, 6.931], [7.59, 0.715, 6.243], [6.975, 3.159, 11.327], [6.933, 6.203, 10.094], [8.616, 7.689, 7.476], [5.661, 4.166, 11.182], [1.02, 5.691, 12.212], [9.498, 8.902, 10.87], [2.608, 6.528, 8.606], [7.586, 3.34, 12.794], [9.007, 10.452, 6.026], [1.97, 4.744, 13.056], [2.97, 3.576, 10.938], [7.733, 0.549, 9.988], [2.642, 10.447, 12.032], [3.49, 7.952, 6.487], [0.165, 9.695, 15.261], [9.171, 7.947, 12.152], [9.218, 1.142, 9.752], [1.816, 2.177, 12.954], [8.546, 9.016, 5.274], [7.181, 7.709, 14.645], [6.987, 0.029, 8.626], [0.841, 7.789, 7.131], [8.214, 6.169, 5.504], [1.482, 3.083, 5.9], [4.381, 6.612, 10.61], [2.108, 0.654, 13.422], [6.249, 7.796, 6.193], [5.566, 3.624, 7.149], [1.774, 4.006, 9.885], [1.32, 9.556, 16.424], [1.4, 0.518, 9.526], [2.477, 4.132, 6.668], [10.492, 2.224, 7.843], [3.381, 5.267, 16.558], [3.09, 0.616, 14.716], [2.767, 8.767, 10.029], [10.028, 5.8, 13.125], [5.664, 2.043, 7.461], [4.088, 3.887, 6.52], [4.992, 8.235, 8.52], [1.837, 9.942, 10.708], [6.736, 4.058, 6.1], [1.09, 5.346, 10.631], [9.41, 3.754, 5.917], [3.595, 0.376, 22.712], [9.304, 0.418, 20.66], [2.183, 5.633, 23.197], [2.768, 7.285, 18.778], [2.451, 9.096, 20.964], [8.803, 2.134, 24.676], [8.805, 9.13, 24.677], [2.464, 5.599, 20.931], [1.068, 0.383, 22.911], [6.319, 3.884, 22.912], [0.746, 9.134, 24.723], [6.517, 5.611, 19.427], [10.099, 0.382, 24.304], [5.873, 9.174, 13.41], [5.292, 7.408, 18.948], [2.184, 9.133, 23.197], [4.991, 5.645, 20.78], [8.804, 5.634, 24.679], [0.094, 7.504, 18.947], [3.767, 3.755, 20.589], [7.662, 2.173, 21.124], [2.528, 2.269, 17.076], [7.693, 5.644, 21.085], [7.95, 0.491, 19.175], [3.891, 7.372, 20.603], [9.062, 3.817, 20.694], [8.847, 7.377, 22.719], [3.554, 9.13, 24.67], [8.847, 0.378, 22.72], [0.745, 2.134, 24.724], [3.182, 10.319, 16.589], [2.871, 10.341, 18.682], [4.161, 6.888, 17.279], [6.32, 0.385, 22.911], [3.594, 3.88, 22.713], [1.066, 3.883, 22.909], [4.847, 7.383, 24.298], [10.161, 5.494, 20.492], [7.435, 9.134, 23.204], [2.182, 2.134, 23.196], [7.741, 9.175, 21.042], [5.993, 2.133, 24.725], [5.015, 9.092, 20.796], [6.065, 4.554, 15.395], [2.563, 2.067, 21.038], [4.846, 0.382, 24.297], [10.099, 3.882, 24.303], [1.192, 9.161, 19.277], [5.01, 2.177, 20.942], [1.068, 7.382, 22.91], [6.32, 7.384, 22.913], [6.449, 2.207, 19.495], [4.847, 3.882, 24.298], [5.994, 5.632, 24.726], [10.31, 9.128, 20.866], [6.541, 9.223, 19.408], [7.745, 7.415, 19.157], [7.434, 2.134, 23.203], [3.552, 2.131, 24.667], [3.554, 5.634, 24.668], [0.747, 5.632, 24.723], [10.099, 7.382, 24.302], [4.986, 1.09, 16.48], [9.178, 7.386, 20.543], [3.596, 7.378, 22.712], [5.388, 0.476, 19.236], [10.164, 2.23, 20.517], [8.844, 3.881, 22.72], [7.434, 5.634, 23.205], [5.993, 9.135, 24.724], [3.803, 0.405, 20.552], [0.018, 0.189, 18.874], [2.372, 3.647, 18.842], [6.784, 5.221, 16.24], [6.175, 5.845, 17.219], [6.156, 0.745, 16.943], [9.291, 1.311, 17.509], [4.133, 3.368, 15.684], [1.25, 5.649, 19.082], [6.942, 1.768, 17.222], [5.245, 3.856, 19.052], [7.832, 3.878, 19.082], [1.798, 2.944, 17.884], [6.485, 10.046, 17.131], [8.015, 5.317, 16.046], [10.243, 8.201, 14.644], [6.518, 8.432, 14.0], [3.991, 8.556, 16.314], [7.725, 5.214, 13.7], [6.807, 1.594, 10.835], [9.449, 0.013, 15.9], [0.535, 3.06, 17.751], [6.208, 6.247, 12.635], [4.051, 3.347, 13.587]]}, "structure_after_r2SCAN": {"cell_angstrom": [10.5, 10.5, 30.0], "elements": "O O O Si O O Si O O Si Si Si O O Si Si O Si O Si O Si Si Si O O Si O Si O O O Si Si O O Si O O Si O O Si O O O O O O O O O O Si O Si Si O O Si O O O O O O O O Si O O O O Hf Hf O O O O O O O O Hf Hf O O Hf O O O Hf O O O O Hf Hf O O O O Hf O Hf O O O Hf O Hf Hf O O O O O Hf Hf Hf O O O Hf Hf O O Hf O Hf O O O Hf O Hf O O O O Hf O Hf O O C O C Gd Gd Gd O O O C O O O C O Gd O O O O O", "tags": "0110111100111100010000100000110111010111101111010000110011100111100010102121122122212112121111111122221112222122121112211221221112222211211222111111111111111111111111", "positions_angstrom": [[9.99, 1.163, 5.472], [7.994, 3.758, 10.142], [1.115, 10.303, 13.848], [6.334, 0.602, 7.261], [10.035, 8.24, 9.459], [1.545, 7.281, 12.381], [5.767, 5.873, 11.185], [0.429, 9.632, 11.315], [8.33, 4.993, 7.964], [7.31, 4.896, 9.228], [0.174, 1.602, 9.298], [3.73, 7.532, 9.435], [8.142, 9.65, 10.812], [0.65, 2.862, 10.177], [10.016, 8.405, 7.852], [2.273, 7.023, 7.082], [2.165, 5.665, 6.183], [10.58, 7.426, 13.108], [5.89, 4.426, 8.548], [10.462, 2.546, 6.261], [2.137, 4.033, 8.253], [7.879, 7.685, 6.038], [3.06, 3.323, 12.471], [8.198, 4.75, 6.347], [9.816, 9.944, 7.351], [5.176, 10.099, 6.709], [4.969, 8.501, 6.931], [7.59, 0.715, 6.243], [6.998, 3.12, 11.286], [6.973, 6.217, 10.086], [8.616, 7.689, 7.476], [5.73, 4.2, 11.18], [1.352, 5.66, 12.155], [9.563, 8.881, 10.873], [2.608, 6.528, 8.606], [7.735, 3.277, 12.688], [9.007, 10.452, 6.026], [2.387, 4.75, 12.945], [3.081, 3.402, 10.82], [7.738, 0.504, 9.996], [2.784, 10.53, 11.81], [3.49, 7.952, 6.487], [0.581, 9.524, 15.168], [9.352, 7.848, 12.131], [9.216, 1.117, 9.753], [2.027, 2.169, 13.002], [8.546, 9.016, 5.274], [7.515, 7.525, 14.717], [6.987, 0.029, 8.626], [0.841, 7.789, 7.131], [8.214, 6.169, 5.504], [1.482, 3.083, 5.9], [4.406, 6.61, 10.606], [2.395, 0.608, 13.291], [6.249, 7.796, 6.193], [5.566, 3.624, 7.149], [1.846, 3.905, 9.86], [1.818, 9.241, 16.211], [1.373, 0.477, 9.421], [2.477, 4.132, 6.668], [10.492, 2.224, 7.843], [3.838, 4.934, 16.355], [3.516, 0.465, 14.445], [2.768, 8.748, 9.956], [10.379, 5.733, 13.036], [5.664, 2.043, 7.461], [4.088, 3.887, 6.52], [4.992, 8.235, 8.52], [1.874, 9.948, 10.604], [6.736, 4.058, 6.1], [1.272, 5.271, 10.599], [9.41, 3.754, 5.917], [4.234, 0.0, 22.233], [9.89, -0.01, 20.191], [2.822, 5.257, 22.718], [3.315, 7.029, 18.33], [3.053, 8.733, 20.513], [9.442, 1.759, 24.197], [9.444, 8.754, 24.198], [3.074, 5.247, 20.44], [1.707, 0.008, 22.432], [6.958, 3.509, 22.433], [1.385, 8.758, 24.244], [7.073, 5.268, 18.998], [10.738, 0.007, 23.825], [6.475, 9.334, 13.649], [5.833, 7.082, 18.509], [2.823, 8.757, 22.718], [5.585, 5.315, 20.33], [9.443, 5.259, 24.2], [0.646, 7.159, 18.453], [4.371, 3.412, 20.151], [8.254, 1.841, 20.68], [2.968, 1.861, 16.696], [8.3, 5.247, 20.612], [8.494, 0.133, 18.773], [4.457, 7.042, 20.146], [9.627, 3.479, 20.207], [9.486, 7.002, 22.24], [4.193, 8.755, 24.191], [9.486, 0.003, 22.241], [1.384, 1.758, 24.245], [3.706, 10.006, 16.229], [3.456, 10.0, 18.272], [4.688, 6.602, 16.869], [6.959, 0.01, 22.432], [4.233, 3.504, 22.234], [1.705, 3.507, 22.43], [5.486, 7.007, 23.819], [10.752, 5.119, 19.952], [8.074, 8.758, 22.725], [2.821, 1.758, 22.717], [8.369, 8.816, 20.576], [6.632, 1.758, 24.246], [5.621, 8.734, 20.355], [6.534, 4.28, 15.05], [3.147, 1.697, 20.607], [5.486, 0.006, 23.818], [10.738, 3.507, 23.824], [1.761, 8.799, 18.794], [5.582, 1.82, 20.5], [1.708, 7.007, 22.431], [6.959, 7.009, 22.434], [7.007, 1.834, 19.089], [5.486, 3.507, 23.818], [6.633, 5.257, 24.246], [10.916, 8.723, 20.403], [7.119, 8.876, 18.971], [8.293, 7.048, 18.73], [8.073, 1.758, 22.724], [4.191, 1.756, 24.188], [4.193, 5.259, 24.189], [1.386, 5.256, 24.244], [10.738, 7.006, 23.824], [5.512, 0.713, 16.084], [9.786, 7.004, 20.049], [4.235, 7.003, 22.233], [5.96, 0.116, 18.818], [10.626, 1.875, 19.762], [9.483, 3.506, 22.241], [8.073, 5.258, 22.726], [6.632, 8.76, 24.246], [4.384, 0.045, 20.112], [0.58, -0.186, 18.458], [3.06, 3.224, 18.47], [7.282, 4.904, 15.901], [6.678, 5.529, 16.876], [6.694, 0.387, 16.554], [9.87, 1.325, 17.341], [4.655, 3.009, 15.409], [1.853, 5.285, 18.483], [7.448, 1.424, 16.846], [5.84, 3.498, 18.629], [8.422, 3.476, 18.586], [2.392, 2.663, 17.51], [7.029, 9.682, 16.734], [8.518, 5.007, 15.697], [10.55, 8.07, 14.56], [6.978, 8.429, 14.173], [4.481, 8.248, 15.877], [8.04, 5.222, 13.397], [6.8, 1.56, 10.809], [9.924, -0.108, 15.81], [1.174, 3.048, 17.35], [6.303, 6.296, 12.621], [4.392, 3.143, 13.324]]}, "run_times": ["melt and quench of 2 cells with the learned potential PET-MAD, 64 runs (166 atoms): 3,452 to 7,091 s each on 4 vCPUs (AMD EPYC).", "r²SCAN relaxation in VASP, 126 runs (166 atoms): 1,033 to 8,499 s each on 16 vCPUs (AMD EPYC, Intel Xeon).", "HSE06 single point in VASP, 4 runs (166 atoms): 1,476 to 3,916 s each on 16 vCPUs (AMD EPYC)."]}